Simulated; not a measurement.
{"formula": "V3GaN", "space_group": "Cmcm", "property": "magnetic moments under pressure", "method": {"name": "r²SCAN, from cells of slightly less and more volume with the shape and atoms relaxed, at 0 K", "program": "dft", "known_error": "In our tests of r²SCAN on three strongly magnetic metals, the net moment's fall with pressure was within 12% of the measured one in two of them, but three times too small in YFe₂, and in 29 crystals whose d ln m/d ln V was 1 or more, another meta-GGA found no magnetic order in half, and typically differed by a factor of two in the rest."}, "caution": "The crystal's structure or ground state is in some doubt; see the notes after the results.", "values": {"log_moment_slope_with_log_volume": 15.8, "hydrostatic_bulk_modulus_GPa": 153}, "structure": {"cell": {"a": 2.972, "b": 10.167, "c": 7.836}, "sites": [["V", "4c", 0, 0.0326, 0.25], ["V", "8f", 0, 0.3737, 0.0464], ["Ga", "4c", 0, 0.741, 0.25], ["N", "4a", 0, 0, 0]], "relaxed_in": "r²SCAN", "starting_structure": "a calculated one from the Materials Project"}, "ground_state": {"method": "r²SCAN", "program": "dft", "energy_above_hull_meV_per_atom": 4, "magnetic_order": "antiferromagnetic", "kind_of_order_is_decided_in_this_method": false}, "notes_on_the_results": {"notes": ["With 2% less and more volume (steps of 0.02 in ln V), and the shape and atoms relaxed, in the same magnetic order, the pressure changes by +3.35 and −2.77 GPa, which is a bulk modulus of 153 GPa. Each 1% of volume changes a by 0.27%, b by 0.50% and c by 0.23%.", "The integral of the spin density's size, which is 0.38 μB per atom, changes by −31.11% when squeezed and by +32.14% when stretched, so d ln m/d ln V is 15.81.", "The remaining notes are on the crystal's structure and ground state.", "The magnetic order is undecided, since the lowest states are too close to rank with confidence. DFT often gives a metal weak moments that the real one lacks, so this one's may not be real."]}, "run_times": {"this_property": ["r²SCAN relaxation in a fixed cell, 7 runs (10 atoms, 800 k-points, spin-polarised): from 40 s (2 steps) to 95 s (4 steps) on 16 vCPUs (AMD EPYC), summing to 7.9 min."]}}